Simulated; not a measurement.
{"formula": "AgBiS2", "space_group": "R-3m", "property": "point defect", "of": {"defect": "interstitial H"}, "method": {"name": "HSE06 supercell at one k-point, with the atoms held where r²SCAN left them after a search in PBEsol, and corrected for its size", "program": "VASP 6.6.1, with our DFT code for the band gap and the permittivities, our DFT code for the step to the valence-band top, and pydefect 0.10.1 for the correction", "known_error": "Hydrogen's levels were 0.09 eV from measured ones on average in eight semiconductors. Any check of this hybrid's levels against measurement, here or in the notes, used r²SCAN's step from the supercell's highest filled level to the valence-band top. None was repeated with the hybrid's own step, which is used here. That step is calculated in our DFT code, and is taken to be the same in VASP."}, "notes": ["Charges from +1 to −1 were calculated, in a supercell of 48 atoms whose images lie 10.5 Å apart. There, at one mean-value k-point, away from Γ, VASP relaxed eleven defect structures with PBEsol, and then, with r²SCAN, the best at each charge that the defect held. A relaxation stops, often at its first step in the second functional, once it is predicted to gain under 4 meV more in the first or 8 meV in the second, and that gain is counted. One that runs out of steps may have up to 50 meV left. The size correction (after Kumagai and Oba) uses a static permittivity of 34 to 116 by axis.", "Only its likeliest places were calculated, so a lower one may have been missed. Only the nearest neighbours are listed, so longer bonds may be left out.", "The remaining notes are on the crystal's structure and ground state.", "A measured crystal that otherwise matches it is reported with a distortion to a lower symmetry, which the calculated one lacks.", "A real form can lie above another if it is made at high pressure or temperature. DFT can also misrank two forms, as r²SCAN puts rutile above anatase, and hcp Co above bcc.", "r²SCAN puts Cu's and Ag's filled d levels too high, so such a compound's gap is typically 0.6 to 1.1 eV too narrow, and can close.", "With spin–orbit coupling a gap in r²SCAN is usually too narrow, so it needn't be nearer the real one than the gap without."], "values": {"host_band_gap_eV": 1.11, "stable_charges": [1, -1], "transition_levels": [{"charges": "+1/-1", "above_valence_band_eV": 0.92, "below_conduction_band_eV": 0.18}]}, "structure": {"cell": {"a": 4.027, "c": 19.014}, "sites": [["Ag", "3a", 0, 0, 0], ["Bi", "3b", 0, 0, 0.5], ["S", "6c", 0, 0, 0.2524]], "relaxed_in": "r²SCAN", "starting_structure": "a measured one from the Crystallography Open Database"}, "ground_state": {"method": "r²SCAN", "program": "our DFT code", "energy_above_hull_meV_per_atom": 10, "magnetic_order": "none"}, "notes_on_the_results": {"notes": ["VASP then ran HSE06 on two of the defect's structures and on the perfect cell, with the atoms held. Those are the states that were stable in r²SCAN or might become so, and the hybrid hasn't tested any other charge. The valence-band top is the perfect cell's highest level, moved by HSE06's own step from its k-point to the true top, and the gap of 1.1 eV is HSE06's by our DFT code. These values leave out spin–orbit coupling, which narrows the ground state's gap by 0.42 eV. The step from the perfect cell's highest filled level to the valence-band top is 0.43 eV, by two HSE06 runs in our DFT code on r²SCAN's structures: the perfect supercell at its one k-point, and the crystal's own cell on a k-mesh. Having only one k-point shifts that level, usually downwards through the exact exchange, and counting the step from it cancels that error.", "As the Fermi level rises through the gap, the defect's charge goes from +1 to −1. (+1/−1) lies 0.92 eV above the valence-band top and 0.18 eV below the conduction-band bottom. It takes more than one electron at once (negative U), and there the charge 0 lies 0.18 eV higher by a hydrogen-like estimate.", "Counting from the valence-band top, the study from r²SCAN's energies, in the same gap, has (+1/−1) at 0.96 eV.", "At a charge of +1, it has 1 S at 1.41 Å. At a charge of −1, it has 1 Ag at 1.80 Å and 1 Bi at 2.13 Å.", "The remaining notes are on the crystal's structure and ground state.", "The crystal's relaxation began in space group P-3m1 with 12 atoms in the primitive cell, and ended within 0.03 Å of the higher symmetry of space group R-3m.", "The crystal lies 10 meV per atom above another structure of this formula, one from our own calculations in space group P3_121."]}, "run_times": {"this_property": ["Our DFT code, r²SCAN single point (4 atoms, 108 k-points): 5 s on 4 vCPUs (AMD EPYC).", "Our DFT code, HSE06 single point with band energies (4 atoms, 196 k-points, bands at 6 k-points): 70 s on 16 vCPUs (AMD EPYC).", "Our DFT code, HSE06 single point (4 atoms, 196 k-points): 15 s on 16 vCPUs (AMD EPYC).", "Our DFT code, r²SCAN single point with band energies (4 atoms, 196 k-points, bands at 4 k-points): 6 s on 4 vCPUs (AMD EPYC).", "Our DFT code, r²SCAN DFPT Γ-point phonons, permittivity and Born charges with their ground state (4 atoms, 196 k-points, 784-point k-mesh for the density and further k-points of its own for the field's response): 71 s on 4 vCPUs (AMD EPYC).", "Our DFT code, r²SCAN DFPT Γ-point phonons with their ground state (4 atoms, 864 k-points): 16 s on 16 vCPUs (AMD EPYC).", "pydefect, finite-size charge corrections, 13 runs: 2 to 3 s each on 4 vCPUs, summing to 27 s.", "Our DFT code, HSE06 single point of the perfect supercell for the step to the valence-band top (48 atoms, 1 k-point): 28 s on 16 vCPUs (Intel Xeon).", "Our DFT code, HSE06 single point with band edges for the step to the valence-band top (4 atoms, 196 k-points): 15 s on 16 vCPUs (Intel Xeon).", "Its runs, timed or not, include those on the perfect crystal, and the semilocal search for the defect's structures."]}}